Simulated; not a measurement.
{"formula": "Sr2ZnP2", "space_group": "Cmc2_1", "property": "Seebeck coefficient against doping and temperature", "of": {"carriers": "holes"}, "method": {"name": "Boltzmann equation at a constant relaxation time, on r²SCAN's bands with spin–orbit coupling and without rVV10", "program": "The DFT code and BoltzTraP2 26.3.1", "known_error": "In our only tests with gaps over 1 eV in r²SCAN, on three oxides and TiCoSb, whose gaps reach 2.2 eV, it fell short of all 14 measured coefficients, typically by a third. Our checks add no k-points between the lines that a note describes, so a value can occasionally be off by several times what they show, above all where many bands cross near an edge, as in a supercell."}, "notes": ["Each mass is that of one parabolic band with as many holes and the same conductivity or Seebeck coefficient.", "The values without an axis are for grains of all orientations side by side.", "While one sign of carrier conducts, the coefficient depends on how the relaxation time changes with energy, and not on its length. The second set of values has scattering in proportion to the density of states, which in doped crystals missed measurements by more, nearly always falling short, and sometimes had the wrong sign.", "Doping only moves the Fermi level in the static crystal's bands, which is crude at 10²¹ per cm³. Phonon drag and polarons are left out, and whether the crystal can be so doped or so heated isn't calculated.", "The remaining notes are on the crystal's structure and ground state.", "The gap in r²SCAN+rVV10 is typically 20 to 30% too narrow, by our tests."], "structure": {"cell": {"a": 4.197, "b": 16.093, "c": 7.395}, "sites": [["Sr", "4a", 0, 0.0348, 0], ["Sr", "4a", 0, 0.2064, 0.3281], ["Zn", "4a", 0, 0.4054, 0.1412], ["P", "4a", 0, 0.165, 0.7215], ["P", "4a", 0, 0.4385, 0.7982]], "relaxed_in": "r²SCAN+rVV10", "starting_structure": "a calculated one from the Alexandria database"}, "values": {"net_doping_per_cm3": [1e+18, 1e+19, 1e+20, 1e+21], "seebeck_coefficient_microvolt_per_K": {"300 K": [424, 233, 87, 44], "600 K": [536, 341, 172, 79], "900 K": [612, 421, 239, 108]}, "seebeck_coefficient_with_scattering_by_density_of_states_microvolt_per_K": {"300 K": [367, 178, 37, 14], "600 K": [458, 263, 87, 15], "900 K": [514, 324, 138, 26]}, "seebeck_coefficient_by_axis_microvolt_per_K": {"a": {"300 K": [421, 230, 83, 39], "600 K": [529, 334, 163, 74], "900 K": [601, 411, 229, 104]}, "b": {"300 K": [428, 237, 91, 38], "600 K": [543, 348, 178, 77], "900 K": [622, 427, 244, 110]}, "c": {"300 K": [436, 246, 101, 58], "600 K": [564, 370, 201, 91], "900 K": [642, 454, 269, 115]}}, "conductivity_over_relaxation_time_1e18_per_ohm_m_s": {"300 K": [0.058, 0.56, 4.6, 28], "600 K": [0.046, 0.46, 4.0, 27], "900 K": [0.038, 0.37, 3.5, 25]}, "conductivity_over_relaxation_time_by_axis_1e18_per_ohm_m_s": {"a": {"300 K": [0.12, 1.2, 9.3, 48], "600 K": [0.094, 0.92, 7.9, 46], "900 K": [0.074, 0.72, 6.6, 43]}, "b": {"300 K": [0.029, 0.29, 2.4, 16], "600 K": [0.025, 0.24, 2.2, 15], "900 K": [0.021, 0.2, 1.9, 14]}, "c": {"300 K": [0.022, 0.21, 2.0, 20], "600 K": [0.02, 0.2, 2.0, 19], "900 K": [0.019, 0.19, 1.9, 17]}}, "undoped_seebeck_coefficient_microvolt_per_K": {"600 K": -219, "900 K": -190}, "undoped_seebeck_coefficient_with_scattering_by_density_of_states_microvolt_per_K": {"600 K": -234, "900 K": -226}, "undoped_seebeck_coefficient_by_axis_microvolt_per_K": {"a": {"600 K": -252, "900 K": -231}, "b": {"600 K": 342, "900 K": 319}, "c": {"600 K": -436, "900 K": -314}}, "undoped_conductivity_over_relaxation_time_1e18_per_ohm_m_s": {"600 K": 5.5e-05, "900 K": 0.0045}, "undoped_conductivity_over_relaxation_time_by_axis_1e18_per_ohm_m_s": {"a": {"600 K": 0.00012, "900 K": 0.0093}, "b": {"600 K": 1.9e-05, "900 K": 0.0014}, "c": {"600 K": 3.1e-05, "900 K": 0.0028}}, "undoped_carriers_of_each_sign_per_cm3": {"600 K": 480000000000000.0, "900 K": 4.6e+16}, "fermi_level_below_the_valence_band_top_eV": {"300 K": [-0.06, 0.0, 0.11, 0.33], "600 K": [-0.19, -0.07, 0.08, 0.32], "900 K": [-0.35, -0.17, 0.02, 0.29]}, "conductivity_mass_in_electron_masses": {"300 K": [0.49, 0.5, 0.61, 1.0], "600 K": [0.61, 0.62, 0.7, 1.1], "900 K": [0.75, 0.75, 0.81, 1.1]}, "seebeck_mass_in_electron_masses": {"300 K": [0.58, 0.59, 0.66, 1.5], "600 K": [0.7, 0.71, 0.8, 1.4], "900 K": [0.87, 0.88, 0.96, 1.3]}, "highest_power_factor_over_relaxation_time_1e10_W_per_m_K2_s": {"300 K": 5.4, "600 K": 17, "900 K": 30}, "doping_at_that_power_factor_per_cm3": {"300 K": 8e+20, "600 K": 7e+20, "900 K": 7e+20}, "seebeck_coefficient_at_that_power_factor_microvolt_per_K": {"300 K": 48, "600 K": 90, "900 K": 123}, "with_a_coefficient_of_at_least_100_microvolt_per_K": {"highest_power_factor_over_relaxation_time_1e10_W_per_m_K2_s": {"300 K": 3.7, "600 K": 17}, "doping_at_that_power_factor_per_cm3": {"300 K": 4e+19, "600 K": 5e+20}, "seebeck_coefficient_at_that_power_factor_microvolt_per_K": {"300 K": 137, "600 K": 100}}, "gap_of_these_bands_eV": 1.17}, "ground_state": {"method": "r²SCAN+rVV10", "program": "dft", "energy_above_hull_meV_per_atom": 0, "magnetic_order": "none"}, "notes_on_the_results": {"notes": ["The bands have a gap of 1.17 eV, against a gap of 1.17 eV without spin–orbit coupling.", "Within 0.3 eV of their top, the valence bands have maxima at Γ (one valley), at Γ (one valley, 0.20 eV lower) and at Γ (one valley, 0.29 eV lower).", "The sums count the calculated bands' states within 1.2 eV of the band edges, with BoltzTraP2's limit on the Fermi function's argument (fd._FD_XMAX) set to 60. For the second set, our script finds the mean squared velocity at each energy in bins of 0.005 meV, on up to eight randomly shifted k-meshes.", "BoltzTraP2 interpolated the bands from 311 k-points that symmetry leaves distinct, and misses further points near the edges by about 1 meV. The crystal's lattice planes lie up to 8.0 Å apart, so each k-point near a band edge was put on a line of 16 across the zone, at right angles to those planes. As a check, the sums were repeated with lines of half as many, and with a Fourier series that is smoother from one line to the next, each time with other random shifts. That changes the given tables of Seebeck coefficients and conductivities by 1% or less, with a coefficient's size taken as at least 86 μV/K and at most 500.", "The undoped values hang on the gap, and the coefficient above all on the assumption that electrons and holes have the same relaxation time. At 600 and 900 K they hold only for a perfect crystal, since a real one's defects can outnumber so few carriers. At 300 K so few carriers cross the gap that they aren't given.", "The highest power factor is sought among the dopings of 10¹⁷ to 10²¹ per cm³ that give the coefficient the carriers' own sign, and leave the Fermi level within 0.5 eV of the gap. At 300 and 600 K its coefficient is under 100 μV/K in size, so the carriers' own conduction of heat would leave a poor thermoelectric."]}, "run_times": {"this_property": ["r²SCAN single point, 2 runs (10 atoms): 15 s (160 k-points) and 18 s (48 k-points) on 4 vCPUs (AMD EPYC).", "r²SCAN single point with band energies, 2 runs (10 atoms, 48 k-points): 11 s (bands at 8 k-points) and 24 s (bands at 66 k-points) on 4 vCPUs (AMD EPYC).", "r²SCAN+SOC single point with band energies, 3 runs (10 atoms, 48 k-points): from 17 s (bands at 37 k-points) to 31 s (bands at 67 k-points) on 16 vCPUs (Intel Xeon), summing to 74 s.", "r²SCAN+SOC single point with band energies (10 atoms, 48 k-points, bands at 157 k-points): 92 s on 16 vCPUs (Intel Xeon).", "BoltzTraP2, band interpolation and Boltzmann transport, 3 runs (10 atoms, 18 bands): from 22 s (311 irreducible k-points) to 26 s (231 irreducible k-points) on 4 vCPUs (Intel Xeon), summing to 72 s.", "BoltzTraP2, band interpolation and search for valleys (10 atoms, 18 bands, 160 irreducible k-points): 4 s on 4 vCPUs (AMD EPYC).", "Together these used 54 vCPU-minutes."]}}